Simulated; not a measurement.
{"material": "Al(001) on Ga₂O₃(010) (β-gallia structure)", "family": "metal films on ceramics with which they would react", "design": {"metal": "Al(001)", "substrate": "Ga2O3(010)"}, "interface": "Al(001) on Ga₂O₃(010) (β-gallia structure)", "metal_structure": "fcc", "model": "A clean film on a clean face, at 0 K. It is strained to a common cell with at least six of its atoms to a layer, and never to a smaller one or a multiple of that, even where the two lattices match, so it usually meets the face at many different sites. The work of adhesion is the work to part them, or twice the metal's surface energy if that is less. The contact angle follows from it by the Young–Dupré equation.", "method": "r²SCAN+rVV10 with PAW at 450 eV, in the DFT code. The learned potential PET-MAD searched for the face's reconstruction and the film's placing, and DFT relaxed the lowest that it found, with the ceramic's lower half held and the film's outer layers rigid. There is no dipole correction. Each material's crystal and surface energy, and an insulator's band edges, were calculated once beforehand, and aren't among this design's timed runs.", "check_against_measurements": {"summary": "This method failed its check. On 45 pairs that would react, changes in the work of adhesion were 1.3 J/m² from those of liquid drops, mostly read at second hand, where 0.45 was allowed and predicting none gives 0.94. Under half of the large changes had the right sign. The drops' works were divided by 0.78, for temperature. A real drop lies on the products of its reaction, while this film lies on the unreacted crystal. The angle was not scored, and the height and any barrier are unchecked.", "properties": {}}, "known_limit": "The work to part is the strained film's, while the metal's surface energy is the unstrained one. The contact angle, the cap on the work of adhesion and any interface energy therefore mix the two, and may be biased where the strain changes the film's area by over 5%, as it does in this cell. The size of that bias wasn't calculated.", "warnings": ["A barrier below about 1 eV may be no barrier at all, since r²SCAN's Fermi level stops near its own conduction edge, which lies up to 0.8 eV below HSE06's."], "work_of_adhesion_J_per_m2": 2.39, "work_to_part_J_per_m2": 2.52, "work_to_part_before_sides_relax_J_per_m2": 4.53, "work_to_part_by_PET_MAD_J_per_m2": 2.28, "given_back_as_sides_relax_J_per_m2": {"film": 0.24, "ceramic": 1.77}, "contact_angle_degrees": 0, "metal_surface_energy_J_per_m2": 1.2, "ceramic_surface_energy_mean_of_both_faces_J_per_m2": 2.01, "first_layer_above_highest_ceramic_atom_angstrom": 1.35, "first_layer_to_nearest_ceramic_atom": {"Al–Ga": {"least_angstrom": 2.41, "mean_angstrom": 2.68, "film_atoms": 8, "film_atoms_near_the_least": 6, "near_means_within_angstrom": 0.35}, "Al–O": {"least_angstrom": 1.8, "mean_angstrom": 2.13, "film_atoms": 8, "film_atoms_near_the_least": 6, "near_means_within_angstrom": 0.35}}, "in_the_top_angstrom_of_a_cell_of_the_bare_face": "6 O and 4 Ga", "area_angstrom2": 68.7, "film_principal_strains": [0.0509, 0.027], "angle_as_laid_between_film_shortest_in_plane_bond_and_face_shortest_repeat_degrees": 0.0, "k_mesh": [5, 2, 1], "electron_barrier_with_HSE06_edges_eV": 0.25, "ceramic_HSE06_gap_on_its_mesh_eV": 4.26, "barrier_range_over_the_middle_atoms_eV": 0.82, "barrier_definition": "The bulk's HSE06 conduction edge, lined up on the electrostatic potential at the slab's middle atoms, less the slab's r²SCAN+rVV10 Fermi level. The range is the span of those atoms' line-ups. That span is between single sites of a thin, relaxed slab, and isn't the mean's error. In 173 test designs the innermost atoms alone moved the mean by at most about 0.25 eV.", "bulk_HSE06_and_r2SCAN_edges_seconds_on_16_CPUs": 66, "crystals": ["Ga₂O₃ is indexed in C2/m, with a = 12.210 Å, b = 3.032 Å, c = 5.794 Å, β = 103.8°, as DFT relaxed it."], "structure_relaxed_by_PET_MAD": {"cell_angstrom": [[-1.368, 5.63, 0.0], [-12.202, 0.0, 0.0], [0.0, 0.0, 26.495]], "elements": ["Ga", "Ga", "Ga", "Ga", "O", "O", "O", "O", "O", "O", "Ga", "Ga", "Ga", "Ga", "O", "O", "O", "O", "O", "O", "Ga", "Ga", "Ga", "Ga", "O", "O", "O", "O", "O", "O", "Ga", "Ga", "Ga", "Ga", "O", "O", "O", "O", "O", "O", "Ga", "Ga", "Ga", "Ga", "O", "O", "O", "O", "O", "O", "Ga", "Ga", "Ga", "Ga", "O", "O", "O", "O", "O", "O", "Al", "Al", "Al", "Al", "Al", "Al", "Al", "Al", "Al", "Al", "Al", "Al", "Al", "Al", "Al", "Al", "Al", "Al", "Al", "Al", "Al", "Al", "Al", "Al", "Al", "Al", "Al", "Al", "Al", "Al", "Al", "Al"], "positions_angstrom": [[-5.7, 4.509, 5.843], [-7.867, 1.117, 5.842], [-2.08, 0.945, 5.85], [-11.49, 4.684, 5.85], [-4.823, 3.044, 5.566], [-8.747, 2.581, 5.566], [-13.172, 4.216, 5.524], [-0.398, 1.412, 5.524], [-9.691, 5.052, 5.501], [-3.879, 0.574, 5.5], [-11.604, 1.645, 7.02], [-1.965, 3.984, 7.02], [-8.916, 3.665, 7.067], [-4.653, 1.963, 7.068], [-10.246, 0.399, 7.186], [-3.324, 5.229, 7.186], [-6.508, 1.296, 7.074], [-7.061, 4.332, 7.073], [-2.647, 2.23, 7.177], [-10.922, 3.399, 7.177], [-6.082, 4.481, 8.649], [-7.489, 1.15, 8.649], [-2.152, 0.874, 8.649], [-11.418, 4.756, 8.649], [-4.843, 3.133, 8.649], [-8.727, 2.498, 8.649], [-1.057, 4.171, 8.649], [-12.513, 1.46, 8.649], [-9.429, 5.008, 8.649], [-4.141, 0.622, 8.649], [-11.467, 1.649, 10.128], [-2.101, 3.955, 10.134], [-8.913, 3.716, 10.102], [-4.661, 1.928, 10.115], [-10.199, 0.327, 10.181], [-3.372, 5.28, 10.17], [-6.523, 1.338, 10.258], [-7.072, 4.322, 10.189], [-2.658, 2.184, 10.208], [-10.912, 3.426, 10.195], [-6.049, 4.527, 11.708], [-7.604, 1.141, 11.777], [-2.135, 0.834, 11.664], [-11.417, 4.712, 11.667], [-4.876, 3.137, 11.627], [-8.669, 2.594, 11.657], [-1.08, 4.27, 11.649], [-12.535, 1.423, 11.645], [-9.407, 4.976, 11.685], [-4.116, 0.67, 11.716], [-11.585, 1.536, 13.209], [-1.838, 4.165, 13.312], [-8.845, 3.764, 13.111], [-4.519, 2.046, 13.1], [-9.987, 0.532, 13.04], [-3.423, 5.215, 13.203], [-7.424, 1.2, 13.702], [-6.958, 4.363, 13.3], [-2.634, 2.341, 13.33], [-11.19, 3.395, 13.228], [-6.478, 4.492, 15.042], [-7.487, 7.22, 14.932], [-10.334, 6.3, 14.541], [-13.231, 6.037, 15.361], [-15.945, 5.24, 15.007], [-9.281, 3.801, 15.524], [-13.412, 9.185, 14.904], [-16.151, 8.003, 15.199], [-4.632, 3.429, 16.904], [-5.386, 6.331, 16.949], [-8.175, 5.654, 17.081], [-11.17, 5.015, 17.008], [-14.043, 4.19, 17.127], [-8.796, 8.371, 17.078], [-11.86, 7.701, 17.05], [-14.72, 7.05, 17.208], [-6.476, 4.557, 19.0], [-7.16, 7.372, 19.0], [-10.04, 6.668, 19.0], [-12.919, 5.964, 19.0], [-15.799, 5.26, 19.0], [-9.356, 3.853, 19.0], [-13.603, 8.78, 19.0], [-16.483, 8.076, 19.0], [-4.694, 3.501, 20.995], [-5.378, 6.316, 20.995], [-8.258, 5.612, 20.995], [-11.137, 4.909, 20.995], [-14.017, 4.205, 20.995], [-8.942, 8.428, 20.995], [-11.821, 7.724, 20.995], [-14.701, 7.02, 20.995]]}, "structure_relaxed_by_DFT": {"cell_angstrom": [[-1.368, 5.63, 0.0], [-12.202, 0.0, 0.0], [0.0, 0.0, 26.495]], "elements": ["Ga", "Ga", "Ga", "Ga", "O", "O", "O", "O", "O", "O", "Ga", "Ga", "Ga", "Ga", "O", "O", "O", "O", "O", "O", "Ga", "Ga", "Ga", "Ga", "O", "O", "O", "O", "O", "O", "Ga", "Ga", "Ga", "Ga", "O", "O", "O", "O", "O", "O", "Ga", "Ga", "Ga", "Ga", "O", "O", "O", "O", "O", "O", "Ga", "Ga", "Ga", "Ga", "O", "O", "O", "O", "O", "O", "Al", "Al", "Al", "Al", "Al", "Al", "Al", "Al", "Al", "Al", "Al", "Al", "Al", "Al", "Al", "Al", "Al", "Al", "Al", "Al", "Al", "Al", "Al", "Al", "Al", "Al", "Al", "Al", "Al", "Al", "Al", "Al"], "positions_angstrom": [[-5.7, 4.509, 5.843], [-7.867, 1.117, 5.842], [-2.08, 0.945, 5.85], [-11.49, 4.684, 5.85], [-4.823, 3.044, 5.566], [-8.747, 2.581, 5.566], [-13.172, 4.216, 5.524], [-0.398, 1.412, 5.524], [-9.691, 5.052, 5.501], [-3.879, 0.574, 5.5], [-11.604, 1.645, 7.02], [-1.965, 3.984, 7.02], [-8.916, 3.665, 7.067], [-4.653, 1.963, 7.068], [-10.246, 0.399, 7.186], [-3.324, 5.229, 7.186], [-6.508, 1.296, 7.074], [-7.061, 4.332, 7.073], [-2.647, 2.23, 7.177], [-10.922, 3.399, 7.177], [-6.082, 4.481, 8.649], [-7.489, 1.15, 8.649], [-2.152, 0.874, 8.649], [-11.418, 4.756, 8.649], [-4.843, 3.133, 8.649], [-8.727, 2.498, 8.649], [-1.057, 4.171, 8.649], [-12.513, 1.46, 8.649], [-9.429, 5.008, 8.649], [-4.141, 0.622, 8.649], [-11.472, 1.65, 10.139], [-2.103, 3.964, 10.146], [-8.919, 3.716, 10.114], [-4.656, 1.924, 10.112], [-10.21, 0.321, 10.168], [-3.36, 5.299, 10.157], [-6.524, 1.342, 10.24], [-7.074, 4.319, 10.168], [-2.645, 2.19, 10.167], [-10.917, 3.427, 10.173], [-6.027, 4.534, 11.678], [-7.598, 1.125, 11.78], [-2.143, 0.856, 11.676], [-11.414, 4.717, 11.69], [-4.844, 3.165, 11.566], [-8.654, 2.582, 11.624], [-1.077, 4.283, 11.635], [-12.54, 1.426, 11.632], [-9.401, 4.962, 11.65], [-4.127, 0.679, 11.647], [-11.588, 1.524, 13.205], [-1.832, 4.17, 13.311], [-8.818, 3.746, 13.087], [-4.556, 2.046, 13.043], [-9.949, 0.558, 13.025], [-3.455, 5.207, 13.172], [-7.415, 1.183, 13.68], [-6.931, 4.374, 13.257], [-2.663, 2.315, 13.262], [-11.246, 3.414, 13.215], [-6.504, 4.48, 15.005], [-7.461, 7.22, 14.892], [-10.33, 6.383, 14.55], [-13.198, 5.98, 15.332], [-15.924, 5.231, 14.977], [-9.304, 3.775, 15.446], [-13.453, 9.08, 14.91], [-16.176, 7.993, 15.122], [-4.675, 3.398, 16.831], [-5.437, 6.322, 16.845], [-8.206, 5.64, 16.986], [-11.18, 4.97, 16.951], [-14.066, 4.159, 17.064], [-8.829, 8.335, 16.981], [-11.874, 7.674, 16.968], [-14.738, 7.023, 17.115], [-6.497, 4.538, 18.929], [-7.181, 7.353, 18.929], [-10.06, 6.649, 18.929], [-12.94, 5.946, 18.929], [-15.82, 5.242, 18.929], [-9.376, 3.834, 18.929], [-13.624, 8.761, 18.929], [-16.504, 8.057, 18.929], [-4.715, 3.482, 20.924], [-5.399, 6.297, 20.924], [-8.278, 5.594, 20.924], [-11.158, 4.89, 20.924], [-14.038, 4.186, 20.924], [-8.962, 8.409, 20.924], [-11.842, 7.705, 20.924], [-14.722, 7.001, 20.924]]}, "work_of_adhesion_is_capped": "The calculated work to part is larger than the metal's own work of cohesion, so the work of adhesion is the latter. The work to part is the interface's, and a margin of under about 0.1 J/m² doesn't settle which would break first.", "notes_on_the_results": {"warnings": ["The ceramic's top, from which the height is taken, is at its highest O, and 0.39 Å above the bare face's. Of the atoms in its outer 1 Å, 1 of 6 O has risen by 0.40 Å, 4 of 4 Ga have risen by 0.12 to 0.36 Å and 1 of 6 O has sunk by 0.23 Å. The rest have kept their heights within 0.1 Å.", "By PET-MAD's energies of known phases, these two would react, by 0.86 eV an atom. This is their contact before any new phase has grown."]}, "run_times": ["search of a film's placings with PET-MAD (92 atoms): 60 s on 16 vCPUs (Intel Xeon).", "r²SCAN+rVV10 relaxation of a slab, 6 runs (32 to 92 atoms): 14 to 646 s each on 16 vCPUs (AMD EPYC).", "r²SCAN+rVV10 levels of a slab (92 atoms): 36 s on 16 vCPUs (AMD EPYC)."]}